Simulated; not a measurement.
{"formula": "Na2CuAs", "space_group": "Cmcm", "property": "band gap", "method": {"name": "HSE06, without phonons or spin–orbit coupling, but for the values that name the coupling", "program": "dft", "known_error": "In our tests on 80 compounds of Cu or Ag, HSE06 missed the measured gap by 0.35 eV on average, and was usually too narrow."}, "notes": ["Coordinates of k are in the reciprocal axes of the conventional cell."], "structure": {"cell": {"a": 8.806, "b": 7.154, "c": 5.255}, "sites": [["Na", "8g", 0.1741, 0.3545, 0.25], ["Cu", "4a", 0, 0, 0], ["As", "4c", 0, 0.7324, 0.25]], "relaxed_in": "r²SCAN", "starting_structure": "a calculated one from the Materials Project"}, "values": {"band_gap_eV": 1.29, "gap_type": "indirect", "valence_top_at": "zone-boundary point k = (1, 0, 0)", "conduction_bottom_at": "Γ", "least_direct_gap_eV": 1.38, "least_direct_gap_at": "zone-boundary point k = (1, 0, 0)", "band_gap_with_spin_orbit_eV": 1.28}, "ground_state": {"method": "r²SCAN", "program": "dft", "energy_above_hull_meV_per_atom": 0, "band_gap_eV": 0.86, "magnetic_order": "none"}, "notes_on_the_results": {"notes": ["The gap with spin–orbit coupling is HSE06's, less the 0.01 eV that the coupling takes from the gap in r²SCAN on this structure."]}, "run_times": {"this_property": ["HSE06 single point with band energies (8 atoms, 105 k-points, bands at 6 k-points): 24 s on 16 vCPUs (AMD EPYC).", "r²SCAN+SOC single point with band energies (8 atoms, 105 k-points, with a search for the band edges over many further k-points): 11 s on 16 vCPUs (AMD EPYC).", "Together these used 9.3 vCPU-minutes.", "Of these, the runs added for a study of the band edges with spin–orbit coupling (methods run: r²SCAN+SOC) used 2.9 vCPU-minutes.", "A calculation may also rest on runs that weren't added for it."]}}